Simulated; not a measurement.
{"formula": "CaMg(CO3)2", "space_group": "R-3", "property": "the elastic constants, and the bulk, shear and Young's moduli, in a hybrid", "method": {"name": "small strains in a hybrid, starting from the crystal as relaxed in B3LYP", "program": "dft", "run_in": "B3LYP", "as_run": ["The DFT code strained the relaxed crystal in B3LYP. Its stresses are corrected for a coarse k-mesh by runs of r²SCAN."], "by_quantity": ["bulk modulus: B3LYP, Hill's mean"], "in_general": "The crystal is strained slightly along each independent direction, in the hybrid that relaxed it and its own magnetic order. Each cell's atoms are relaxed on a coarse k-mesh, and r²SCAN's change of stress on a fine one corrects for that, except in a magnetic or correlated insulator, or where a strain nearly closes r²SCAN's gap. The moduli are Hill's means at 0 K. The DFT code relaxes the crystal and each strained cell's atoms, and gives the stresses. Our own scripts combine them and fit the constants."}, "notes": ["The DFT code strained the relaxed crystal in B3LYP. Its stresses are corrected for a coarse k-mesh by runs of r²SCAN."], "values": {"bulk_modulus_in_GPa": 92, "shear_modulus_in_GPa": 47, "Young's_modulus_in_GPa": 120}, "structure": {"cell": {"a": 4.834, "c": 16.2}, "sites": [["Ca", "3a", 0, 0, 0], ["Mg", "3b", 0, 0, 0.5], ["C", "6c", 0, 0, 0.2426], ["O", "18f", 0.0347, 0.2811, 0.2436]], "relaxed_in": "B3LYP", "starting_structure": "a measured one from the Crystallography Open Database"}, "notes_on_the_results": {"notes": ["Elastic constants in GPa (atoms relaxed under strains of about 1%, x along a and y in the plane of a and b): C₁₁ = 200, C₁₂ = 66.6, C₁₃ = 54.8, C₃₃ = 113, C₄₄ = 39.6, C₁₄ = 17.0, C₁₅ = −11.7.", "A polycrystal, by Hill's mean: bulk modulus 92.2 GPa, shear modulus 46.7 GPa, Young's modulus 120 GPa, Poisson's ratio 0.28.", "Held at the hybrid's lattice and not its own, and with its atoms relaxed, r²SCAN gives a bulk modulus of 87.7 GPa and a shear modulus of 45.2 GPa."]}, "run_times": {"this_calculation": ["r²SCAN relaxation in a fixed cell for the elastic constants, 5 runs (10 atoms, 196 k-points): from 10 s to 14 s (both of those: 6 steps) on 16 vCPUs, summing to 61 s.", "B3LYP relaxation in a fixed cell for the elastic constants, 4 runs (10 atoms, 32 k-points, 5 steps): 39 to 52 s each on 16 vCPUs (AMD EPYC), summing to 3.1 min.", "r²SCAN single point for the elastic constants, 8 runs (10 atoms): from 2 s (32 k-points) to 7 s (196 k-points) on 4 vCPUs (AMD EPYC), summing to 36 s.", "Together these used 68 vCPU-minutes."]}}